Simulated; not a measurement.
{"formula": "PbIBr2", "space_group": "C2/m", "property": "electric field gradients and quadrupole couplings", "method": {"name": "r²SCAN+rVV10", "program": "dft", "known_error": "In our tests on 74 crystals, 83 quadrupole couplings of various elements lay typically 10% from the measured ones, and within 25% four times in five, though small ones can be far off."}, "notes": ["The gradients are for atoms at rest. Vzz is the tensor's principal value of largest size. A coupling is the size of eQVzz/h, for the isotope's tabulated quadrupole moment Q (Stone, IAEA, INDC(NDS)-0833, 2021). A site's number counts its element's sites in the structure's order.", "Spin–orbit coupling is left out, which can move the gradients at and beside Pb and I. In our tests it moved some heavy elements' by next to nothing, and Bi's in Bi₂Se₃ by over half.", "We haven't compared a gradient at Pb with measurement, so the known error doesn't cover it.", "The remaining notes are on the crystal's structure and ground state.", "The gap of a halide in r²SCAN+rVV10 is typically 25 to 35% too narrow, by our tests.", "With spin–orbit coupling a gap in r²SCAN+rVV10 is usually too narrow, so it needn't be nearer the real one than the gap without."], "caution": "Some of these results are doubtful; see the notes after them.", "values": {"sites": {"Pb": {"Vzz_1e21_V_per_m2": -2.13, "asymmetry": 0.95}, "I": {"Vzz_1e21_V_per_m2": 129, "asymmetry": 0.16, "isotope": "127I", "quadrupole_coupling_size_MHz": 2154, "highest_NQR_line_MHz": 643}, "Br1": {"Vzz_1e21_V_per_m2": -11.4, "asymmetry": 0.91, "Vzz_axis": "at 85° to its shortest bond (to Pb)", "isotope": "79Br", "quadrupole_coupling_size_MHz": 85.1, "highest_NQR_line_MHz": 48.1}, "Br2": {"Vzz_1e21_V_per_m2": 4.33, "asymmetry": 0.98, "isotope": "79Br", "quadrupole_coupling_size_MHz": 32.3, "highest_NQR_line_MHz": 18.6}}}, "structure": {"cell": {"a": 20.1, "b": 4.448, "c": 8.098, "beta": 117.97}, "sites": [["Pb", "4i", 0.2262, 0, 0.233], ["I", "4i", 0.0402, 0, 0.9034], ["Br", "4i", 0.1737, 0, 0.7835], ["Br", "4i", 0.3413, 0, 0.6326]], "relaxed_in": "r²SCAN+rVV10", "starting_structure": "a calculated one from the Alexandria database"}, "ground_state": {"method": "r²SCAN+rVV10", "program": "dft", "energy_above_hull_meV_per_atom": 49, "magnetic_order": "none"}, "notes_on_the_results": {"notes": ["By Löwdin's projections, Br1's p orbital along the axis of Vzz holds 1.88 electrons, and the two across it 1.77 each on average; Br2's p orbital along the axis of Vzz holds 1.75 electrons, and the two across it 1.81 each on average. These counts move charge from anions to cations, so they compare only between sites with like neighbours, and to about 0.03 electron. In our tests an imbalance of under 0.2 electron followed the gradient poorly.", "Where the asymmetry is near 1, Vzz's sign and axis say little."]}, "run_times": {"this_property": ["r²SCAN+rVV10 single point with electric field gradients (8 atoms, 135 k-points): 46 s on 4 vCPUs (Intel Xeon).", "r²SCAN+rVV10 single point (8 atoms, 135 k-points): 43 s on 4 vCPUs (Intel Xeon).", "Together these used 5.9 vCPU-minutes."]}}